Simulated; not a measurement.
{"property": "formation energy and charge levels of a defect in a 2D semiconductor or insulator", "host": "monolayer WTe₂ (2H)", "formula": "WTe2", "defect": "Al on a site of W", "symbol": "Al_W", "series": ["Atoms on a site of W, in monolayer WTe₂, with what is put in changing", "Monolayers with Al on the site of a cation, with the host changing"], "method": "Plane-wave PAW DFT in our DFT code, on a free-standing monolayer that repeats only in its plane, with no symmetry and no vibrations. r²SCAN+rVV10 made 82 rough relaxations in a cell of 36 sites at one k-point, from different sites, remade bonds, random moves and net spins, and from the lowest neutral shapes among 120 relaxations in a learned potential. The search had no starts from the learned potential PET-MAD. In 3,051 other cases its starts gave a neutral form over 0.1 eV (4% of a typical gap) below the other first starts' in 1.0%, and such a form of another defect in 2.4%. That test covered only neutral states. r²SCAN+rVV10 relaxed the lowest few at each charge in the main cell of 108 sites at Γ, and HSE06, which has no dispersion here, relaxed the lowest few of those, and each charge's shape at the next. r²SCAN+rVV10 also tried HSE06's lowest. rev-vdW-DF2 relaxed only r²SCAN+rVV10's lowest, or failing that HSE06's. Each of these three functionals has its own lattice, which is held. Forces were brought under 0.025 eV/Å. The charges from −2 to +2 were tried. The screened hybrid is a single point on HSE06's structure. It is r²SCAN with a share of exact exchange that follows the sheet's calculated screening, from 5% at short range to 100% at long range. Spin–orbit coupling is only in the values that name it, which are single points with any moment along the normal. Each listed charge's lowest state in the main cell was tested by our DFT code's search for lower electronic states. A charged cell is corrected to a lone defect by our own form of the dielectric-slab correction (after Komsa and others, Phys. Rev. X 4, 031044), with r²SCAN+rVV10's static polarisabilities and the far atoms' potentials.", "lab_check_and_known_error": "This kind missed its lab check for levels, sites and ionisation energies, and passed it for the type of doping. The levels were measured by tunnelling in Mo and W dichalcogenides on substrates, while these sheets are free, and are themselves uncertain by 0.1 to 0.35 eV. With spin–orbit shifts added, HSE06's one-electron levels missed 21 measured depths by 0.30 eV on average (14% of the gap, against a mark of 10%), mostly by being shallower, and ordered 87% of clearly different pairs rightly. Its charge transition levels missed 12 by 0.29 eV (15%), the screened hybrid's by 0.27 (14%), and both ordered only 55% rightly. HSE06 had the measured type of doping in 24 of 26 cases, and the site, shape or spin in 10 of 14, some of them measured on thicker crystals, and two hosts' ionisation energies missed by 3% on average. Before doubtful measurements were set aside those were 25 of 29, 10 of 15 and, for three hosts, 6%. No formation energy was checked against a measurement. In r²SCAN+rVV10, and mostly in Mo and W dichalcogenides, a cell about twice as large moved formation energies and levels by 0.02 eV on average (under 1% of the mean energy or gap), though a shallow carrier's can move by 0.2. In that functional VASP repeated 49 formation energies to 0.02 eV on average (0.7% of their mean size), and 99 levels to under 0.01 eV (0.3% of the gap). In 59 cases from across this kind, a search with three times the starts found an HSE06 state that was over 0.1 eV lower (4% of a typical gap) at 10 of 195 charges, by up to 0.85 eV, though at none in a Mo or W dichalcogenide.", "definitions": "A defect counts as named while its guests stay near their sites and no other atom leaves its own by most of a bond. Other defects of the same atoms, such as swaps, weren't searched in full. Charge transition levels are thermodynamic, between the lowest shapes and spins found at each charge, and include the weakly screened energy of charging a sheet in vacuum. Of the band gaps, only the screened hybrid's and G₀W₀'s have that energy too, so a level just beyond another method's edge (a negative depth) can be inside a free sheet's gap. The screened hybrid's depths can be a few tenths of an eV too large, as its gap is mostly wider than G₀W₀'s and lacks spin–orbit coupling. A substrate or a dielectric would narrow the gap, and make donors and acceptors shallower. A carrier spreads over the cell if its mean weight on the outer half of the atoms is over 60% of that on all. A charge that is only such a carrier isn't counted, and a method that doesn't hold a charge has no value for its levels. A defect that is positive at mid-gap acts as a donor, and one that is negative as an acceptor, while a neutral one may still be a deep trap. There two charges are given where a level lies within 0.1 eV, and a neutral defect's spread carrier counts as given up. The screening length is 2π times the in-plane polarisability. One-electron levels are Kohn–Sham eigenvalues above that method's valence band, aligned by the far atoms with no charge correction. They're among the ten bands on either side of the last filled one, less those that spread over the cell. Without spin or spin–orbit coupling each holds two electrons. HSE06's solid reservoirs have r²SCAN+rVV10's cells, which are scaled to its own minimum unless they hold layers, chains or molecules. In a limit that is rich in one of the host's elements, the monolayer sets the other's, and no further compound is considered. A method in which the monolayer is unstable against its elements has no such limits. Heights count from the bent sheet, and nearest atoms are in Å from the defect's middle, with z along the normal. Moments are Hirshfeld's. A small v is a vacancy.", "notes": ["This semiconducting 2H form of WTe₂ is metastable. In r²SCAN+rVV10 the 1T′ monolayer is 0.12 eV lower for each formula unit.", "Al_W(+1) has another spin within 0.05 eV in HSE06, so its spin is undecided.", "Al_W(0) has another spin within 0.05 eV in HSE06, so its spin is undecided.", "Al_W(0) ended with other moments in r²SCAN+rVV10 with spin–orbit coupling than it started with.", "Al_W(-1) has another spin within 0.05 eV in HSE06, so its spin is undecided.", "Al_W(-1) ended with other moments in r²SCAN+rVV10 with spin–orbit coupling than it started with.", "In r²SCAN+rVV10 the level to the charge +2 lies well inside the valence band, and isn't listed.", "In HSE06 the charge +1 is stable over less than 0.15 eV, which is within the method's error.", "In HSE06 and the screened hybrid the charge -2 is stable over less than 0.15 eV, which is within the method's error."], "host_values": {"lattice_constants_Å": {"HSE06": [3.52], "r²SCAN+rVV10": [3.538], "rev-vdW-DF2": [3.541]}, "bonds_in_HSE06_Å": {"W–Te": [2.71]}, "band_gap_eV": {"HSE06": 1.53, "screened hybrid": 1.9, "r²SCAN+rVV10": 1.18, "rev-vdW-DF2": 1.1, "r²SCAN+rVV10 with spin–orbit coupling": 0.86, "G₀W₀ from r²SCAN, on HSE06's structure": 1.71}, "valence_band_from_the_vacuum_eV": {"HSE06": -5.0, "screened hybrid": -5.2, "r²SCAN+rVV10": -4.88, "rev-vdW-DF2": -4.9, "r²SCAN+rVV10 with spin–orbit coupling": -4.59}, "static_screening_length_in_r²SCAN+rVV10_Å": 61.4, "carriers_trapped_by_the_perfect_sheet": {"about": "In the same cells and methods, the sheet with no defect was searched for a pair of holes or of electrons that traps itself, from joined atoms and broken bonds, and in HSE06 for a single carrier, from a few distortions. A positive depth means that they are lower trapped than in the band, and a negative one that the state is metastable. No barrier to trapping was calculated, and none of this was checked against a measurement.", "states": [{"carriers": "an electron", "structure_in_HSE06": "No bond is made or broken. The largest moment is 0.49 μB, on W.", "transition": "(0/-1)", "below_the_conduction_band_eV": {"HSE06": -0.28, "screened hybrid": -0.08}}]}, "formation_energy_eV_per_formula_unit": {"HSE06": -0.39, "r²SCAN+rVV10": 0.01, "rev-vdW-DF2": 0.06}}, "formation_energy_when_neutral_eV": {"from fcc Al and bcc W": {"HSE06": 1.74, "r²SCAN+rVV10": 1.57, "rev-vdW-DF2": 1.69}, "on the two limits": "They are lower bounds, since a guest's own compounds with the host's elements may form first, which can raise them by several eV.", "W-rich, with Al from fcc Al": {"HSE06": 1.74}, "Te-rich, with Al from fcc Al": {"HSE06": 1.35}}, "charge_with_the_Fermi_level_at_mid_gap": {"HSE06": "0 or -1", "screened hybrid": "0 or -1", "r²SCAN+rVV10": "0 or -1", "rev-vdW-DF2": "0 or -1"}, "charges_stable_within_the_gap": {"HSE06": [1, 0, -1, -2], "screened hybrid": [1, 0, -1, -2]}, "charge_transition_levels": [{"transition": "(+1/0)", "from_the_vacuum_eV": {"HSE06": -4.99, "screened hybrid": -4.97, "r²SCAN+rVV10": -4.97, "rev-vdW-DF2": -4.95, "r²SCAN+rVV10 with spin–orbit coupling": -4.81}, "above_the_valence_band_eV": {"HSE06": 0.0, "screened hybrid": 0.23, "r²SCAN+rVV10": -0.09, "rev-vdW-DF2": -0.05, "r²SCAN+rVV10 with spin–orbit coupling": -0.22}, "below_the_conduction_band_eV": {"HSE06": 1.52, "screened hybrid": 1.67, "r²SCAN+rVV10": 1.27, "rev-vdW-DF2": 1.15, "r²SCAN+rVV10 with spin–orbit coupling": 1.08}}, {"transition": "(0/-1)", "from_the_vacuum_eV": {"HSE06": -4.14, "screened hybrid": -4.17, "r²SCAN+rVV10": -4.21, "rev-vdW-DF2": -4.3, "r²SCAN+rVV10 with spin–orbit coupling": -4.14}, "above_the_valence_band_eV": {"HSE06": 0.85, "screened hybrid": 1.03, "r²SCAN+rVV10": 0.67, "rev-vdW-DF2": 0.6, "r²SCAN+rVV10 with spin–orbit coupling": 0.45}, "below_the_conduction_band_eV": {"HSE06": 0.67, "screened hybrid": 0.87, "r²SCAN+rVV10": 0.51, "rev-vdW-DF2": 0.5, "r²SCAN+rVV10 with spin–orbit coupling": 0.4}}, {"transition": "(-1/-2)", "from_the_vacuum_eV": {"HSE06": -3.49, "screened hybrid": -3.44, "r²SCAN+rVV10": -3.5, "rev-vdW-DF2": -3.62, "r²SCAN+rVV10 with spin–orbit coupling": -3.48}, "above_the_valence_band_eV": {"HSE06": 1.51, "screened hybrid": 1.76, "r²SCAN+rVV10": 1.38, "rev-vdW-DF2": 1.28, "r²SCAN+rVV10 with spin–orbit coupling": 1.11}, "below_the_conduction_band_eV": {"HSE06": 0.02, "screened hybrid": 0.14, "r²SCAN+rVV10": -0.2, "rev-vdW-DF2": -0.18, "r²SCAN+rVV10 with spin–orbit coupling": -0.25}}], "agreement_of_the_methods": "HSE06, r²SCAN+rVV10 and rev-vdW-DF2 agree on the sign of the formation energy from the elements, and span 0.17 eV, or 10% of the largest. HSE06, screened hybrid, r²SCAN+rVV10 and rev-vdW-DF2 agree on its charge at mid-gap, though a level lies close to there. From the vacuum, the 4 functionals' (+1/0) levels span 0.04 eV, or 3% of HSE06's gap. From the vacuum, the 4 functionals' (0/-1) levels span 0.16 eV, or 10% of HSE06's gap. From the vacuum, the 4 functionals' (-1/-2) levels span 0.18 eV, or 12% of HSE06's gap.", "states": [{"charge": 1, "method": "HSE06", "net_spin_μB": 2, "structure": "One Al lies on a site of W, with 6 Te at 2.74 (×2) and 2.77 (×4) Å.", "largest_moments_μB": ["W 0.38", "W 0.38", "W 0.37", "W 0.37", "W 0.11", "W 0.11", "W 0.06"], "Bader_charges_e": ["Al +1.98"], "one_electron_levels_in_the_gap_eV": {"HSE06": ["0.50: up, empty, 66% on W, 32% on Te", "1.22: up, empty, 73% on W, 26% on Te", "0.57: down, empty, 67% on W, 31% on Te", "0.81: down, empty, 66% on W, 32% on Te", "0.84: down, empty, 67% on W, 30% on Te"], "r²SCAN+rVV10 with spin–orbit coupling": ["0.10: empty", "0.19 (×2): empty", "0.38: empty", "0.68: empty"]}, "charge_correction_eV": 0.62, "nearest_atoms": ["Al 0.00 0.00 -0.01", "Te 1.83 -1.06 1.74", "Te 1.84 -1.06 -1.75", "Te 0.00 2.16 1.73", "Te 0.00 2.16 -1.74", "Te -1.87 -1.08 1.73", "Te -1.87 -1.08 -1.74", "W 1.85 -3.19 0.00", "W 3.69 -0.01 0.00", "W 1.84 3.22 0.00", "W -1.87 -3.21 0.00", "W -3.76 -0.08 0.00", "W -1.81 3.29 0.00"], "next_states_found": [{"higher_by_eV": {"HSE06": 0.0}, "net_spin_μB": 0, "structure": "One Al lies on a site of W, with 6 Te at 2.74 (×2) and 2.77 (×4) Å. Its moments are opposed (a broken-symmetry state), so this isn't a true gap between multiplets."}, {"higher_by_eV": {"HSE06": 0.12}, "net_spin_μB": 0, "structure": "One Al lies 0.37 Å along the normal and 0.69 Å sideways from a site of W, with 5 Te at 2.62 (×2), 2.68 (×2) and 2.81 Å and 2 W at 3.02 Å. From it, that site's other neighbours are 1 Te at 3.82 Å. The sheet bends by 0.2 Å across the cell."}]}, {"charge": 0, "method": "HSE06", "net_spin_μB": 3, "structure": "One Al lies on a site of W, with 6 Te at 2.76 Å.", "largest_moments_μB": ["W 0.40", "W 0.40", "W 0.40", "W 0.40", "W 0.40", "W 0.40", "W 0.11"], "Bader_charges_e": ["Al +1.99"], "one_electron_levels_in_the_gap_eV": {"HSE06": ["0.11 (×2): up, filled, 69% on W, 30% on Te", "1.19: up, empty, 75% on W, 25% on Te", "0.85: down, empty, 71% on W, 25% on Te", "0.94 (×2): down, empty, 65% on W, 33% on Te"], "r²SCAN+rVV10 with spin–orbit coupling": ["0.24: empty", "0.29: empty", "0.38: empty", "0.79: empty"]}, "nearest_atoms": ["Al 0.00 0.00 -0.01", "Te 0.00 2.14 1.74", "Te 1.85 -1.07 1.74", "Te -1.85 -1.07 -1.74", "Te 1.85 -1.07 -1.75", "Te -1.85 -1.07 1.74", "Te 0.00 2.14 -1.75", "W 1.88 -3.19 0.00", "W -1.88 -3.19 0.00", "W -1.82 3.22 0.00", "W 3.70 -0.03 0.00", "W 1.83 3.22 0.00", "W -3.70 -0.03 0.00"], "next_states_found": [{"higher_by_eV": {"HSE06": 0.03}, "net_spin_μB": 1, "structure": "One Al lies on a site of W, with 6 Te at 2.75 Å. Its moments are opposed (a broken-symmetry state), so this isn't a true gap between multiplets."}, {"higher_by_eV": {"HSE06": 0.12}, "net_spin_μB": 3, "structure": "One Al lies 0.18 Å along the normal and 0.82 Å sideways from a site of W, with 5 Te at 2.63 (×2), 2.65 (×2) and 2.98 Å and 2 W at 2.92 Å. From it, that site's other neighbours are 1 Te at 3.60 Å. Of the host's atoms, these have drawn together: Te–Te from 3.59 to 3.17 Å."}]}, {"charge": -1, "method": "HSE06", "net_spin_μB": 2, "structure": "One Al lies 0.30 Å along the normal and 0.63 Å sideways from a site of W, with 5 Te at 2.63 (×2), 2.67 (×2) and 2.77 Å and 2 W at 3.07 Å. From it, that site's other neighbours are 1 Te at 3.70 Å.", "largest_moments_μB": ["W 0.45", "W 0.44", "W 0.42", "W 0.42", "W 0.10", "W 0.10", "W -0.05"], "Bader_charges_e": ["Al +1.97"], "one_electron_levels_in_the_gap_eV": {"HSE06": ["0.13: up, filled, 49% on Te, 48% on W", "0.18: up, filled, 60% on Te, 39% on W", "0.24: up, filled, 65% on W, 33% on Te", "1.26: up, empty, 72% on W, 27% on Te", "0.09: down, filled, 62% on W, 34% on Te", "0.18: down, filled, 74% on Te, 23% on W", "1.05: down, empty, 67% on W, 30% on Te", "1.13: down, empty, 66% on W, 33% on Te"], "r²SCAN+rVV10 with spin–orbit coupling": ["0.14: filled", "0.42: empty", "0.55: empty", "0.75: empty"]}, "charge_correction_eV": 0.68, "nearest_atoms": ["Al 0.00 0.00 0.34", "Te -2.20 -1.27 1.44", "Te -0.59 1.72 -1.61", "Te 1.20 -1.37 -1.61", "Te -0.59 1.96 2.00", "Te 1.40 -1.49 2.00", "Te -2.50 -1.44 -1.99", "W 3.05 -0.27 0.13", "W 1.30 2.78 0.13", "W -2.45 -3.46 -0.14", "W -4.22 -0.39 -0.14", "W -2.34 2.93 0.06", "W 1.37 -3.49 0.06", "Te 3.01 1.74 1.94", "Te 2.96 1.71 -1.72"], "next_states_found": [{"higher_by_eV": {"HSE06": 0.01}, "net_spin_μB": 2, "structure": "One Al lies on a site of W, with 6 Te at 2.73 (×4) and 2.79 (×2) Å."}, {"higher_by_eV": {"HSE06": 0.03}, "net_spin_μB": 0, "structure": "One Al lies 0.29 Å along the normal and 0.62 Å sideways from a site of W, with 5 Te at 2.64 (×2), 2.66 (×2) and 2.76 Å and 2 W at 3.08 Å. From it, that site's other neighbours are 1 Te at 3.69 Å. Its moments are opposed (a broken-symmetry state), so this isn't a true gap between multiplets."}]}, {"charge": -2, "method": "HSE06", "net_spin_μB": 1, "structure": "One Al lies on a site of W, with 6 Te at 2.71 (×2) and 2.76 (×4) Å.", "largest_moments_μB": ["W 0.50", "W 0.49", "W -0.28", "W -0.26", "W 0.22", "W 0.20", "W 0.11"], "Bader_charges_e": ["Al +2.00"], "one_electron_levels_in_the_gap_eV": {"HSE06": ["0.01: up, filled, 80% on Te, 14% on W, 6% on Al", "0.05: up, filled, 79% on Te, 15% on W, 6% on Al", "0.19: up, filled, 67% on W, 30% on Te", "0.37 (×2): up, filled, 68% on W, 30% on Te", "1.42: up, empty, 63% on W, 36% on Te", "0.03 (×2): down, filled, 80% on Te, 15% on W, 6% on Al", "0.39 (×2): down, filled, 67% on W, 30% on Te", "1.17: down, empty, 65% on W, 33% on Te"], "r²SCAN+rVV10 with spin–orbit coupling": ["0.10 (×2): filled", "0.19: filled", "0.26: filled", "0.54: empty"]}, "charge_correction_eV": 2.71, "nearest_atoms": ["Al 0.00 0.00 0.00", "Te 0.00 2.08 1.73", "Te 0.00 2.08 -1.73", "Te -1.85 -1.09 1.74", "Te -1.85 -1.09 -1.74", "Te 1.85 -1.09 1.74", "Te 1.85 -1.09 -1.74", "W -1.86 3.15 0.00", "W 1.86 3.15 0.00", "W -3.67 0.00 0.00", "W 3.67 -0.01 0.00", "W 1.96 -3.20 0.00", "W -1.96 -3.20 0.00"], "next_states_found": [{"higher_by_eV": {"HSE06": 0.05}, "net_spin_μB": 1, "structure": "One Al lies 0.27 Å along the normal and 0.56 Å sideways from a site of W, with 5 Te at 2.65 (×3), 2.67 and 2.74 Å and 2 W at 3.13 and 3.17 Å. From it, that site's other neighbours are 1 Te at 3.58 Å. Its moments are opposed (a broken-symmetry state), so this isn't a true gap between multiplets."}, {"higher_by_eV": {"HSE06": 0.3}, "net_spin_μB": 3, "structure": "One Al lies 0.06 Å sideways from a site of W, with 6 Te at 2.72 (×4) and 2.81 (×2) Å."}]}], "lowest_neutral_shapes_of_the_search": [{"method": "r²SCAN+rVV10, roughly, in the small cell", "above_the_lowest_eV": 0.0, "net_spin_μB": 3, "structure": "One Al lies on a site of W, with 6 Te at 2.75 (×4) and 2.77 (×2) Å."}, {"method": "r²SCAN+rVV10, roughly, in the small cell", "above_the_lowest_eV": 0.0, "net_spin_μB": 1, "structure": "One Al lies 0.37 Å along the normal and 0.74 Å sideways from a site of W, with 5 Te at 2.62 (×2), 2.69, 2.71 and 2.86 Å and 2 W at 3.00 and 3.02 Å. From it, that site's other neighbours are 1 Te at 3.82 Å."}, {"method": "r²SCAN+rVV10, roughly, in the small cell", "above_the_lowest_eV": 0.14, "net_spin_μB": 1, "structure": "One Al lies 0.16 Å along the normal and 0.91 Å sideways from a site of W, with 5 Te at 2.64 (×3), 2.66 and 3.07 Å and 2 W at 2.84 and 2.86 Å. From it, that site's other neighbours are 1 Te at 3.71 Å."}], "run_times": ["r²SCAN+rVV10 single point in our DFT code (36 atoms): 15 s on 4 vCPUs (AMD EPYC).", "r²SCAN+rVV10 rough relaxations of the search, up to eight in turn, in our DFT code, 22 runs (36 atoms): 74 to 2,256 s each on 4 vCPUs (AMD EPYC 9755).", "relaxations with a learned potential, and not DFT (36 atoms): 5 s on one shared H100.", "r²SCAN+rVV10 single point in our DFT code, 6 runs (108 atoms): 45 to 252 s each on 16 vCPUs (AMD EPYC, AMD EPYC 9755).", "r²SCAN+rVV10 relaxation in our DFT code, 22 runs (108 atoms): 203 to 1,077 s each on 16 vCPUs (AMD EPYC 9755).", "HSE06 single point in our DFT code (108 atoms): 13 s on one H100.", "HSE06 relaxation in our DFT code, 16 runs (108 atoms): 18 to 70 s each on one H100.", "HSE06 search for a lower electronic state in our DFT code, 6 runs (108 atoms): 46 to 66 s each on one H100.", "r²SCAN+rVV10 search for a lower electronic state in our DFT code, 9 runs (108 atoms): 694 to 3,644 s each on 16 vCPUs (AMD EPYC 9755).", "screened hybrid single point in our DFT code (108 atoms): 33 s on one H200.", "screened hybrid single point with a search for a lower electronic state in our DFT code, 4 runs (108 atoms): 125 to 169 s each on one H100.", "rev-vdW-DF2 single point in our DFT code (108 atoms): 26 s on 16 vCPUs (AMD EPYC).", "rev-vdW-DF2 relaxation with a search for a lower electronic state in our DFT code, 4 runs (108 atoms): 407 to 513 s each on 16 vCPUs (AMD EPYC 9755).", "r²SCAN+rVV10 spin–orbit single point in our DFT code (108 atoms): 17 s on one H200.", "r²SCAN+rVV10 spin–orbit single point with a search for a lower electronic state in our DFT code, 4 runs (108 atoms): 60 to 131 s each on one H100."]}